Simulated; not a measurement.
{"formula": "LaBO3", "space_group": "P2_1/m", "property": "point defect", "of": {"defect": "La vacancy"}, "method": {"name": "r²SCAN supercell at one k-point, searched from several starting structures in PBEsol, corrected for its size, and set against HSE06's band edges", "program": "VASP 6.6.1, with our DFT code for the band edges and the permittivity, and pydefect 0.10.1 for the correction", "known_error": "This sort of defect wasn't checked systematically, but donors' levels deeper than 0.1 eV were 0.4 eV from measured ones on average, and anion vacancies' 0.6 eV, and localised holes were up to 0.8 eV too deep; formation energies were 0.5 eV off for Schottky and Frenkel pairs, nearly all in halides, and a like calculation of neutral oxygen vacancies was 0.8 eV off."}, "notes": ["Charges from +3 to −3 were calculated, in a supercell of 60 atoms whose images lie 10.0 Å apart. There, at one mean-value k-point, away from Γ, VASP relaxed 55 defect structures with PBEsol, and then, with r²SCAN, the best at each charge that the defect held. A relaxation stops, often at its first step in the second functional, once it is predicted to gain under 4 meV more in the first or 8 meV in the second, and that gain is counted. One that runs out of steps may have up to 50 meV left. The size correction (after Kumagai and Oba) uses a static permittivity of 11.9 to 17.5 by axis.", "The remaining notes are on the crystal's structure and ground state.", "A real form can lie above another if it is made at high pressure or temperature. DFT can also misrank two forms, as r²SCAN puts rutile above anatase, and hcp Co above bcc.", "The gap in r²SCAN is typically 20 to 30% too narrow, by our tests."], "caution": "Some of these results are doubtful; see the notes after them.", "structure": {"cell": {"a": 4.188, "b": 5.09, "c": 6.339, "beta": 107.87}, "sites": [["La", "2e", 0.12, 0.25, 0.2756], ["B", "2e", 0.4974, 0.25, 0.753], ["O", "2e", 0.8264, 0.25, 0.8836], ["O", "4f", 0.3421, 0.0173, 0.6721]], "relaxed_in": "r²SCAN", "starting_structure": "a measured one from the Crystallography Open Database"}, "values": {"host_band_gap_eV": 6.25, "stable_charges": [1, -1, -2, -3], "further_charges_may_be_stable": true, "transition_levels": [{"charges": "+1/-1", "above_valence_band_eV": 0.84, "below_conduction_band_eV": 5.41}, {"charges": "-1/-2", "above_valence_band_eV": null, "below_conduction_band_eV": null}, {"charges": "-2/-3", "above_valence_band_eV": 1.91, "below_conduction_band_eV": 4.35, "kind": "hole localised at the defect"}], "formation_energy_with_fermi_level_at_valence_band_top_eV": {"+3": 6.15, "+1": 5.5, "-1": 7.19, "-2": 8.15, "-3": 10.06}, "formation_energy_with_fermi_level_in_mid_gap_eV": 0.68, "growth_for_these_energies": {"favours_the_defect": "most", "chemical_potentials_from_elements_at_0_K_eV": {"La": -8.38}, "in_equilibrium_with": ["O₂ gas at 1000 K and 1 bar", "solid La₂B₄O₉ from the Materials Project"]}, "opposite_growth": {"chemical_potentials_from_elements_at_0_K_eV": {"La": -2.29}, "in_equilibrium_with": ["solid La₂₆O₂₇(BO₃)₈ from the Materials Project", "solid LaB₆ from the Materials Project"], "adds_to_formation_energy_eV": 6.08}, "unpaired_electrons": {"+1": 0, "-1": 0, "-2": 1, "-3": 0}, "capture_of_a_carrier": {"charge_before": -2, "captures": "electron", "zero_phonon_line_eV": 4.34, "relaxation_energy_eV": 1.57, "mean_phonon_energy_meV": 77, "huang_rhys_factor": null, "classical_barrier_to_nonradiative_capture_eV": 1.22, "emission_peak_if_radiative_eV": 2.77, "emission_width_at_300_K_eV": 0.86}}, "ground_state": {"method": "r²SCAN", "program": "our DFT code", "energy_above_hull_meV_per_atom": 16, "magnetic_order": "none"}, "notes_on_the_results": {"notes": ["Aligned by the mean electrostatic potential, HSE06's valence-band top lies 0.76 eV below r²SCAN's, and its conduction-band bottom 0.71 eV above r²SCAN's, whose gap is 4.78 eV with the supercell's settings. Unless it is said below, a deep level stays put while those edges move, so its depth changes by that edge's shift.", "The level (+1/−1) is where those two charges cross, but the charge 0 may be stable between them, since its hole might trap itself in so polar a crystal, and no distortion that would trap it was calculated. The charge of +1 may not be stable at all, since the state at a charge of 0 may lie lower. The level (−1/−2) isn't settled, since if the localised hole comes out too deep, it comes out too near the valence band. The crossing (−1/−3) doesn't depend on that, and lies 1.44 eV above the valence-band top. At the level (−2/−3) the hole is localised on a single O (one with 1 B and 2 La neighbours). Its energy is taken from the orbital that it empties, in the distorted cell with that orbital filled, since r²SCAN would spread it out, and moves with the valence-band top from r²SCAN to HSE06.", "At a charge of −3, its 9 nearest O (at first 2.41 to 2.77 Å away) move by 0.1 to 0.4 Å outwards. At a charge of −1, one O atom nearby moves 1.8 Å, and then has 1 B at 1.46 Å and 1 O at 1.49 Å. At a charge of +1, one O atom nearby moves 2.2 Å, and then has 2 O at 1.45 Å, while 2 other O atoms move 1.3 to 2.0 Å. At a charge of −2 the defect has the localised hole. 71% of its orbital is on one O, with 19% on another O nearby. The first O's bond to B, of 1.36 Å, lengthens by 0.02 Å, and its 2 bonds to La, of 2.38 to 2.54 Å, lengthen by between 0.28 and 0.39 Å. The O moves 0.29 Å relative to those neighbours.", "At a charge of +3 it or the atoms near it can rearrange, but the best such structure that was found misses being stable by 0.65 eV where it comes nearest: one O atom nearby moves 2.2 Å, and then has 2 O at 1.45 Å, while 2 other O atoms move 1.3 to 2.0 Å.", "At a charge of −2 the defect can capture an electron from the conduction-band bottom, which frees 4.34 eV. The atoms then move, by 4.9 amu^½ Å in mass-weighted distance, and give 1.57 eV to phonons, so the emission peaks at 2.77 eV. Of that relaxation, 0.49 eV is the correction for the cell's size, mostly for the ions' polarisation beyond it. The motion and its forces are only those within the cell. By the forces that set off that motion, the phonons' mean energy is 77 meV, and so the Huang–Rhys factor is 20. That makes the band 0.82 eV wide at half its height in the cold, and 0.86 eV at 300 K. The two states' parabolas cross 1.2 eV up, which is the classical barrier to capture without light. Any error in HSE06's gap passes into these energies. Stiff modes rule the phonons' mean energy, and far softer ones the atoms' motion, so that Huang–Rhys factor can't be trusted. In our tests in GaN, this method's emission peaks were 0.15 to 0.9 eV too low.", "At a charge of +1 and −1 at least one starting structure didn't settle, or rearranged the whole cell, and is left out. At a charge of −1 or above, the vacancy's holes can bond the anions around it in many ways. So further starting structures brought those anions together, or moved one towards the empty site. The most promising new structures, if any, were also relaxed in r²SCAN, and count where it finds them clearly lower. A still lower one isn't ruled out. Much of the conduction-band bottom lies on La, whose 4f levels r²SCAN misplaces, so the defect's levels are less sure than usual.", "These further numbers aren't settled. States at a charge of +2 and 0 aren't counted, since this method can't put a further, loosely held hole on the same footing as the trapped first one. If they are counted, then by r²SCAN's own states, at +3, +2, +1, 0, −1, −2 and −3, without the trapped one, (+2/+1) lies 0.38 eV above the valence-band top, and the metastable (0/−1) lies 0.53 eV above the valence-band top. A carrier in a wide orbital is counted from its band edge there, and moves with it from r²SCAN to HSE06. The energy of so spread a hole depends on the cell. At its one k-point, the perfect crystal's highest filled level lies 0.30 eV below the valence-band top.", "By this method a hole also traps itself in the perfect crystal, by 0.56 eV, so no more than the rest of its depth binds it to the defect.", "These numbers aren't settled, and are only for information. Counted from the valence-band top, the runs put the level (−1/−2) at 0.96 eV.", "O₂ is taken as no richer than at 1000 K and 1 bar, and all else is at 0 K. With the Fermi level less than 2.90 eV below the conduction-band bottom its energy is below zero, so it would form until it had pushed the Fermi level back.", "The size correction reaches 2.9 eV, so the energy at a charge of −3 is less sure. The charge −2 may not be stable, since its hole moves with a band edge that may lie far beyond HSE06's. Only the nearest neighbours are listed, so longer bonds may be left out. HSE06 often makes so wide a gap too narrow, by a few tenths of an eV or, in the widest, by over 2 eV, so levels may lie further from one edge or both than is given, and one just inside the true gap may be missed. The edges' error also passes into the formation energies of charged states, and of those with a shallow or localised carrier.", "The remaining notes are on the crystal's structure and ground state.", "The crystal lies 16 meV per atom above another structure of this formula, a measured one (COD 2208746) in space group Pnma."]}, "run_times": {"this_property": ["Our DFT code, r²SCAN single point (10 atoms, 72 k-points): 7 s on 4 vCPUs (AMD EPYC).", "Our DFT code, HSE06 single point with band energies (10 atoms, 40 k-points, bands at 3 k-points): 35 s on 16 vCPUs (AMD EPYC).", "Our DFT code, r²SCAN single point with band energies (10 atoms, 144 k-points, bands at 4 k-points): 9 s on 4 vCPUs (AMD EPYC).", "Our DFT code, r²SCAN DFPT Γ-point phonons, permittivity and Born charges with their ground state (10 atoms, 72 k-points, further k-points of its own for the field's response): 13 s on 16 vCPUs (AMD EPYC).", "pydefect, finite-size charge corrections, 71 runs: 2 to 5 s each on 4 vCPUs, summing to 3.0 min.", "Its runs, timed or not, include those on the perfect crystal, and any on an element, but not those behind its hull of competing phases."]}}